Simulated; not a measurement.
{"formula": "CuF3", "space_group": "Im-3", "property": "electric field gradients and quadrupole couplings", "method": {"name": "r²SCAN", "program": "dft", "known_error": "In our tests on 74 crystals, none a known magnet or with a U, 83 quadrupole couplings lay typically 10% from the measured ones, but small ones can be far off, and in four salts with nearly degenerate d orbitals Fe's Mössbauer splittings were mostly 1.6 to 3 times too large."}, "notes": ["The gradients are for atoms at rest. Vzz is the tensor's principal value of largest size. A coupling is the size of eQVzz/h, for the isotope's tabulated quadrupole moment Q (Stone, IAEA, INDC(NDS)-0833, 2021).", "The gradients are those of the magnetic state, whose order, uneven filling of the orbitals or slight distortion can give a site a gradient or an asymmetry that the structure's symmetry forbids. Where it makes a site's atoms differ, the largest is given. An NQR line leaves out the hyperfine field of that order, which would split it.", "The remaining notes are on the crystal's structure and ground state.", "r²SCAN can choose the wrong magnetic order, or give one to a crystal that really has none."], "caution": "The crystal's structure or ground state is in some doubt; see the notes after the results.", "structure": {"cell": {"a": 7.2}, "sites": [["Cu", "8c", 0.25, 0.25, 0.25], ["F", "24g", 0, 0.1943, 0.297]], "relaxed_in": "r²SCAN", "starting_structure": "a calculated one from the Open Quantum Materials Database"}, "values": {"sites": {"Cu": {"Vzz_1e21_V_per_m2": -0.28, "asymmetry": 0.0, "Vzz_axis": "along ⟨111⟩", "isotope": "63Cu", "quadrupole_coupling_size_MHz": 1.47, "highest_NQR_line_MHz": 0.736}, "F": {"Vzz_1e21_V_per_m2": 21.9, "asymmetry": 0.23}}}, "ground_state": {"method": "r²SCAN", "program": "dft", "energy_above_hull_meV_per_atom": 12, "magnetic_order": "antiferromagnetic"}, "notes_on_the_results": {"notes": ["Among the atoms of Cu, Vzz lies along 4 different directions.", "By Löwdin's projections, Cu's d orbitals hold 8.76 electrons, and dxy + dx²−y² − (dxz + dyz)/2 − dz² is 0.00, with z along the axis of Vzz. These counts move charge from anions to cations, so they compare only between sites with like neighbours, and to about 0.03 electron. A positive imbalance makes Vzz more positive, but uneven p orbitals, which aren't counted, often outweigh it.", "The remaining notes are on the crystal's structure and ground state.", "The crystal lies 12 meV per atom above another structure of this formula, one from our own calculations in space group R-3c.", "Without a U, the gap in r²SCAN of a compound with moments on an open d shell can be several times too narrow."]}, "run_times": {"this_property": ["r²SCAN single point with electric field gradients (32 atoms, 5×5×5 k-mesh, spin-polarised): 14 s on 16 vCPUs (AMD EPYC).", "r²SCAN single point (32 atoms, 5×5×5 k-mesh, spin-polarised): 15 s on 16 vCPUs (AMD EPYC).", "Together these used 7.7 vCPU-minutes."]}}